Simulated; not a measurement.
{"formula": "LaYFe2Ge4", "space_group": "Pm", "property": "relaxed structure and formation energy", "method": {"name": "r²SCAN", "program": "dft", "known_error": "On magnetic metals in our tests, it missed measured formation enthalpies by 0.08 eV per atom and volumes by 2% on average. Its competing phases and elements may have used any of our builds. Put on one zero, their energies agreed within 0.13 meV per atom in nine of ten, but about one magnetic run in fifty ended in another state."}, "notes": ["A learned potential took the relaxation's first steps, and DFT finished it. No distortion of lower symmetry was looked for, except any that an order of spins or orbitals brings, so the crystal may be unstable against one.", "The hull is built from a list of measured and predicted phases of these elements, in the same method. Most of those were relaxed by a learned potential and then loosely by DFT, which in a few left the potential's cell as it was.", "In our tests the cohesive energies of 22 transition metals missed by 0.4 eV per atom on average, and a compound carries its elements' errors in proportion.", "The states at the Fermi level are averaged over about 0.1 eV.", "A label such as Fe1 counts that element's sites, in the structure's order.", "Our list of phases has no other structure of this formula, so none was compared.", "r²SCAN puts the magnetic metals Cr, Fe and Co too low in energy beside many of their compounds, so one that has been made can seem unstable, most of all where that element is among its competing phases. In our tests, the formation energies of CoSb, Co₂P, Zr₂Co, HfCo₂, FeGe, FeSi and Cr₃Si lay about 0.1 to 0.2 eV per atom above measured ones, but those of Pt's alloys with Cr or Fe (CrPt₃, FePt, FePt₃ and Fe₃Pt) lay about as far below.", "A non-collinear magnetic order, of which none was calculated, may be lower.", "r²SCAN can give a metal moments that are too large, or that the real one lacks, and can choose the wrong order."], "caution": "Some of these results are doubtful; see the notes after them.", "structure": {"cell": {"a": 4.418, "b": 4.274, "c": 8.391, "beta": 104.33}, "sites": [["La", "1a", 0, 0, 0], ["Y", "1b", 0.238, 0.5, 0.4232], ["Fe", "1a", 0.7364, 0, 0.5864], ["Fe", "1b", 0.4836, 0.5, 0.8255], ["Ge", "1a", 0.3089, 0, 0.7028], ["Ge", "1a", 0.6671, 0, 0.3044], ["Ge", "1b", 0.5662, 0.5, 0.1185], ["Ge", "1b", 0.9098, 0.5, 0.7026]], "relaxed_in": "r²SCAN", "before_relaxation": {"source": "a calculated one from the Open Quantum Materials Database", "space_group": "Pm", "cell": {"a": 4.42, "b": 4.255, "c": 8.263, "beta": 104.51}, "sites": [["La", "1a", 0, 0, 0], ["Y", "1b", 0.2274, 0.5, 0.4195], ["Fe", "1a", 0.7291, 0, 0.5957], ["Fe", "1b", 0.4906, 0.5, 0.8148], ["Ge", "1a", 0.2956, 0, 0.7012], ["Ge", "1a", 0.6644, 0, 0.3104], ["Ge", "1b", 0.5604, 0.5, 0.109], ["Ge", "1b", 0.9233, 0.5, 0.7047]]}}, "values": {"formation_energy_eV_per_atom": -0.508, "energy_above_hull_meV_per_atom": 74, "cohesive_energy_eV_per_atom": 4.62, "band_gap_eV": 0.0, "states_at_fermi_level_per_eV_per_atom": 0.39, "unenhanced_sommerfeld_coefficient_mJ_per_K2_per_mol_of_atoms": 0.92, "density_g_per_cm3": 6.82, "volume_Å3_per_atom": 19.19, "magnetic_order": "antiferromagnetic", "kind_of_order_is_decided_in_this_method": true, "net_moment_μB_per_formula_unit": 0.0, "dimensions_of_bonding": 3, "is_polar": true, "nearest_neighbours_Å": {"Fe–Ge": 2.31, "Y–Ge": 3.05, "La–Ge": 3.13}, "neighbours": {"La": "10 Ge at 3.13 to 3.43 Å and 3 Fe (2 at 3.20 and 1 at 3.38 Å)", "Y": "10 Ge at 3.05 to 3.40 Å and 3 Fe (2 at 3.13 and 1 at 3.28 Å)", "Fe1": "5 Ge at 2.31 to 2.48 Å, 2 Y at 3.13 Å, 2 Fe at 3.31 Å and 1 La at 3.38 Å", "Fe2": "5 Ge at 2.36 to 2.49 Å, 2 La at 3.20 Å and 1 Y at 3.28 Å", "Ge1 and Ge4": "4 Fe at 2.33 to 2.49 Å, 2 Ge at 2.77 Å, 2 La at 3.13 to 3.43 Å and 2 Y at 3.05 to 3.30 Å [more Ge from 3.41 Å]", "Ge2": "1 Fe at 2.31 Å, 2 Ge at 2.62 Å, 4 Y (2 at 3.18 and 2 at 3.27 Å) and 2 La at 3.25 and 3.39 Å", "Ge3": "1 Fe at 2.39 Å, 2 Ge at 2.62 Å, 4 La (2 at 3.19 and 2 at 3.25 Å) and 2 Y at 3.24 and 3.40 Å"}, "lowest_mixture_of_other_formulas": [{"formula": "YFe2Ge2", "space_group": "I4/mmm", "share_of_atoms": 0.625, "formation_energy_eV_per_atom": -0.473, "structure_is_from": "the Materials Project"}, {"formula": "La6Ge11", "space_group": "P2_1/c", "share_of_atoms": 0.354, "formation_energy_eV_per_atom": -0.808, "structure_is_from": "the Materials Project"}, {"formula": "Ge", "share_of_atoms": 0.021}], "energy_above_that_mixture_meV_per_atom": 74}, "notes_on_the_results": {"notes": ["The formation energy is relative to double hcp La, hcp Y (ferromagnetic in r²SCAN, unlike the real metal; the moments lower that metal by about 40 meV per Y atom), ferromagnetic bcc Fe and diamond Ge.", "In its magnetic order, a distortion strains the crystal by up to 0.3% and shifts atoms by up to 0.06 Å, which is averaged out in the structure that is given."]}, "run_times": {"relaxation_and_ground_state": ["The learned potential PET-OMat, first guess at the structure, which DFT may not use (8 atoms): 9 s on 4 vCPUs (AMD EPYC).", "r²SCAN single point, 2 runs (8 atoms): 21 s (320 k-points, light settings) and 29 s (60 k-points, spin-polarised) on 4 vCPUs (AMD EPYC).", "r²SCAN single point, 25 runs (spin-polarised): from 14 s (8 atoms, 320 k-points, light settings) to 3.3 min (32 atoms, 144 k-points) on 16 vCPUs, summing to 15 min.", "r²SCAN relaxation, 4 runs (spin-polarised): from 49 s (8 atoms, 270 k-points, 9 steps) to 2.1 min (32 atoms, 72 k-points, 7 steps) on 16 vCPUs (AMD EPYC), summing to 5.6 min.", "r²SCAN single point with band energies (16 atoms, 288 k-points, bands at 413 k-points, spin-polarised): 4.2 min on 16 vCPUs (AMD EPYC).", "Together these used 6.7 vCPU-hours."]}}